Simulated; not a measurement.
{"formula": "Mg31ZnO32", "space_group": "Pm-3m", "property": "refractive index and optical absorption", "method": {"name": "r²SCAN by independent particles, moved to HSE06's gap, without excitons, local fields, phonons or spin–orbit coupling", "program": "dft", "known_error": "In our tests on 54 crystals with direct gaps over 1.2 eV, it missed the refractive index measured below the gap by 3% on average, while Abbe numbers were about a quarter too high, and absorption near the edge was often only half the measured."}, "notes": ["But for a few atoms, the crystal's cell is nearly 32 copies of a smaller one. The smaller cell's bands and phonon branches are folded into this one's zone, so a gap may be direct, or a state or mode lie at Γ, only by that folding.", "The onsets share the error of HSE06's gap. In our tests on 19 crystals other than halides to which it gave over 6 eV, HSE06 missed the measured gap, mostly an edge of absorption, by 0.65 eV on average, and was usually too narrow.", "The remaining notes are on the crystal's structure and ground state.", "The gap in r²SCAN is typically 20 to 30% too narrow, by our tests."], "structure": {"cell": {"a": 8.413}, "sites": [["Mg", "1a", 0, 0, 0], ["Mg", "3c", 0, 0.5, 0.5], ["Mg", "3d", 0.5, 0, 0], ["Mg", "12i", 0, 0.2501, 0.2501], ["Mg", "12j", 0.5, 0.2501, 0.2501], ["Zn", "1b", 0.5, 0.5, 0.5], ["O", "6e", 0.2499, 0, 0], ["O", "6f", 0.2472, 0.5, 0.5], ["O", "8g", 0.2502, 0.2502, 0.2502], ["O", "12h", 0.2498, 0.5, 0]], "relaxed_in": "r²SCAN", "starting_structure": "a guess, made by putting other elements into another crystal's structure, and relaxing or resizing it with learned potentials"}, "values": {"refractive_index_at_long_wavelengths": 1.69, "electronic_permittivity": 2.87, "refractive_index_at_589_nm": 1.71, "abbe_number": 66, "onset_of_direct_absorption_at_1_per_μm_eV": 6.41, "onset_above_band_gap_eV": 0.09, "onset_of_direct_absorption_at_10_per_μm_eV": 6.9, "direct_absorption_at_589_nm_per_μm": 0, "efficiency_of_an_ideal_solar_cell_0.5_μm_thick_by_direct_absorption_percent": 0.0}, "ground_state": {"method": "r²SCAN", "program": "dft", "energy_above_hull_meV_per_atom": 3, "magnetic_order": "none"}, "notes_on_the_results": {"notes": ["Every transition is moved up by 0.92 eV, which makes the least direct gap 6.38 eV, as in HSE06. The band gap in HSE06 is 6.32 eV, and without phonons nothing is absorbed between the two.", "The transition across r²SCAN's least direct gap, at Γ, is forbidden or nearly so: its Kane energy 2|p|²/m is under 0.01 eV. The first transition at that point whose mean Kane energy is 1 eV or more lies 0.03 eV higher.", "Up to 13 eV, the mean ε₂, smoothed, has a peak of 3.1 at 10.5 eV."]}, "run_times": {"this_property": ["HSE06 single point with band energies (64 atoms, 3×3×3 k-mesh, bands at 3 k-points): 67 s on 32 vCPUs (AMD EPYC).", "r²SCAN single point with independent-particle optics (64 atoms, 32 k-points, 149 empty bands): 12 min on 16 vCPUs (AMD EPYC).", "r²SCAN single point with independent-particle optics (64 atoms, 32 k-points, 1 k-point for the optics, 102 empty bands): 52 s on 4 vCPUs (AMD EPYC).", "Together these used 3.9 vCPU-hours."]}}